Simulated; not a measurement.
{"formula": "Sc3CuGa5", "space_group": "P-62m", "property": "electric field gradients and quadrupole couplings", "method": {"name": "r²SCAN", "program": "dft", "known_error": "In our tests on 74 crystals, 83 quadrupole couplings of various elements lay typically 10% from the measured ones, and within 25% four times in five, though small ones can be far off."}, "notes": ["The gradients are for atoms at rest. Vzz is the tensor's principal value of largest size. A coupling is the size of eQVzz/h, for the isotope's tabulated quadrupole moment Q (Stone, IAEA, INDC(NDS)-0833, 2021). A site's number counts its element's sites in the structure's order."], "caution": "Some of these results are doubtful; see the notes after them.", "structure": {"cell": {"a": 6.627, "c": 4.021}, "sites": [["Sc", "3f", 0.4137, 0, 0], ["Cu", "1a", 0, 0, 0], ["Ga", "2d", "1/3", "2/3", 0.5], ["Ga", "3g", 0.7575, 0, 0.5]], "relaxed_in": "r²SCAN", "starting_structure": "a guess, made by putting other elements into another crystal's structure, and relaxing or resizing it with learned potentials"}, "values": {"sites": {"Sc": {"Vzz_1e21_V_per_m2": -2.27, "asymmetry": 0.35, "isotope": "45Sc", "quadrupole_coupling_size_MHz": 12.1, "highest_NQR_line_MHz": 2.55}, "Cu": {"Vzz_1e21_V_per_m2": -0.08, "asymmetry": 0.0, "Vzz_axis": "along c", "isotope": "63Cu", "quadrupole_coupling_size_MHz": 0.452, "highest_NQR_line_MHz": 0.226}, "Ga1": {"Vzz_1e21_V_per_m2": -7.69, "asymmetry": 0.0, "isotope": "69Ga", "quadrupole_coupling_size_MHz": 31.8, "highest_NQR_line_MHz": 15.9}, "Ga2": {"Vzz_1e21_V_per_m2": -3.25, "asymmetry": 0.82, "isotope": "69Ga", "quadrupole_coupling_size_MHz": 13.5, "highest_NQR_line_MHz": 7.44}}}, "ground_state": {"method": "r²SCAN", "program": "dft", "energy_above_hull_meV_per_atom": 0, "magnetic_order": "none"}, "notes_on_the_results": {"notes": ["By Löwdin's projections, Cu's d orbitals hold 9.67 electrons, and dxy + dx²−y² − (dxz + dyz)/2 − dz² is +0.03, with z along the axis of Vzz. These counts move charge from anions to cations, so they compare only between sites with like neighbours, and to about 0.03 electron. A positive imbalance makes Vzz more positive, but uneven p orbitals, which aren't counted, often outweigh it.", "At Sc, Ga1 and Ga2, a coarser mesh of k-points may change the gradient by up to a quarter, or by 0.04 × 10²¹ V/m² where it is small.", "Where the asymmetry is near 1, Vzz's sign and axis say little."]}, "run_times": {"this_property": ["r²SCAN single point with electric field gradients (9 atoms, 2,940 k-points): 24 s on 16 vCPUs (AMD EPYC).", "r²SCAN single point with electric field gradients (9 atoms, 1,600 k-points): 37 s on 4 vCPUs (AMD EPYC).", "r²SCAN single point (9 atoms, 768 k-points): 36 s on 4 vCPUs (AMD EPYC).", "Together these used 11 vCPU-minutes."]}}